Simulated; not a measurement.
{"case": "Pt in place of Ni at the interface of NiSi₀.₅Ge₀.₅(010) on Si₀.₅Ge₀.₅(001)", "method": "The results below are calculated by density functional theory, and not measured. Each follows the name of its functional. The learned potential PET-MAD relaxed 224 starting structures. From its lowest, r²SCAN in our DFT code (PAW, 500 eV, Gaussian smearing of 0.1 eV) relaxed 15 to 0.02 eV/Å on a shifted 3×3 k-mesh, and gave the listed sites' values on 5×5. The slab has a dipole correction. Its two ends are held, at the distance that PET-MAD's relaxation or else the clean cell gave, unless r²SCAN's stress across it was over 0.3 GPa and so reset that. HSE06, also in our DFT code, ran on the whole cell at r²SCAN's structures. Its value is its difference from r²SCAN on 3×3, added to r²SCAN's. Taking that on 2×2 instead moves the energies and shifts that are given by up to 0.02 eV. For 2 of HSE06's sites our DFT code warned that a state with a gap or unpaired electrons might lie lower, which wasn't pursued. Band edges are the bulk crystal's in the same functional, placed in the cell by the potential at its atoms. For the lower density, only each region's lowest site, and any undistorted rival of a distorted one, were relaxed again by r²SCAN in a wider cell, with spin where they had it and values on 3×3. The meshes leave a change of under about 0.03 eV between the densities unresolved. A site has spin only where a moment is given. Nothing has spin–orbit coupling.", "check_against_measurements": "This method failed its check against measurements: r²SCAN missed 14 segregation and partition energies at silicides and germanides by 0.46 eV (root mean square), against 0.28 eV for guessing zero, though nearly all of those rest on one study each and about half weren't at equilibrium. Its shifts at the lowest site missed 22 measured changes in the effective barrier, mostly at unknown densities of dopant, by 0.26 eV, against 0.29 eV for guessing no change, and had the right sign for only 11 of the 15 that were 0.1 eV or more. No measurement tested the segregation energy from the semiconductor's interior, which site is lowest, the barriers themselves, or any value in HSE06 or at the lower density.", "numerical_checks": "In 24 cases at contacts, r²SCAN single points in VASP came within 0.08 eV of our DFT code's for one segregation energy each and any shift, and a finer k-mesh moved those by up to 0.04 eV. A longer search found no lower site for that energy but for a form of Se in Si that only a dense sheet can take. A slab thinner by a fifth moved four dopants' energies at one contact by up to 0.07 eV from the semiconductor's interior and 0.13 eV from the metal's.", "limits": "This is one ordered interface at 0 K, with one dopant atom in each cell. It has no steps, dislocations, vacancies, clusters or second phases, which can dominate a real sample, and nothing tests whether so much of the dopant would dissolve.", "interface": "Calculated figures here are r²SCAN's, unless another method is named. NiSi₀.₅Ge₀.₅ (MnP type, with a = 5.21, b = 3.38 and c = 5.72 Å before straining) is laid with its (010) face on Si₀.₅Ge₀.₅(001), and its [1 0 0] direction along the semiconductor's [1 0 0]. The semiconductor has r²SCAN's own lattice, and the contact is strained to fit it, by +6.4% along that direction and −3.0% across it. This orientation was picked because it fits a small cell, and needn't be the one in which a real film grows. The SiGe is an ordered stand-in for the random alloy, in which every atom has two Si and two Ge neighbours. The contact's Si and Ge are ordered too. The Si₀.₅Ge₀.₅ ends in a plane of 2 Ge and 2 Si. The next plane has 2 Si, and the one over it 4 Ni, 2 Si and 2 Ge. At the interface, 2 Si lie off the contact's own sites, and are counted with it. The bonds from the semiconductor to the contact, up to 1.2 times the sum of the covalent radii, are 4 Si–Ni of 2.39 to 2.43 Å, 2 Ge–Si of 2.46 Å, 2 Ge–Ni of 2.46 Å and 2 Si–Si of 2.36 to 2.37 Å. The slab has 29 Å of the semiconductor under 16 Å of the contact. The contact's far face is held on the strained crystal's sites, and is bare. Hydrogen closes every bond of the semiconductor's far face. The learned potential PET-MAD searched over where each crystal ends and how the two lie, with single atoms of Ni and Si added or removed, and r²SCAN relaxed 10 of its lowest structures. The lowest of those was taken. Short anneals with that potential then found no lower arrangement of the same atoms. The search may have missed a lower structure, and kept only abrupt ones, so any mixing or further reaction of the two crystals is left out. The structure wasn't compared with a measured one.", "definitions": "The segregation energy is that of the cell with Pt on the lowest site found at the interface, less that with it on the lowest found in one side's interior, both in place of Ni. It is negative where the dopant prefers the interface, which reaches from about 3.8 Å under the boundary to 4.1 Å over it. The boundary is the height at which Si₀.₅Ge₀.₅, below, meets NiSi₀.₅Ge₀.₅. The energies in sites count from that lowest site at the interface. Every cell is neutral and has one dopant, so in an interior too the dopants form a sheet. Its carriers can pass to the other side, 1 to 2 nm away, so that reference isn't a bulk crystal's at a set Fermi level. The shift is the doped cell's barrier for electrons less the clean cell's, from the electrostatic potential at the deep atoms of each side, so that it includes any band bending in the first 1 to 2 nm. The barrier for holes changes by as much the other way. A barrier lies between the Fermi level and a band edge of bulk Si₀.₅Ge₀.₅, and is negative where the Fermi level is in that band. Pt was also tried in place of Ge or Si or as an interstitial, with DFT only where the potential put that near the lowest. Sites that replace different atoms are compared at the chemical potentials that the crystals Si, Ge and Ni₂SiGe set.", "dopant_density_in_1e14_per_cm2": 1.62, "segregation_energy_eV": {"from the interior of NiSi₀.₅Ge₀.₅": {"r2SCAN": -0.37, "HSE06": -0.38}}, "electron_barrier_shift_eV": {"r2SCAN": -0.03, "HSE06": -0.02}, "lowest_site_at_the_interface": {"relaxed_in": "r2SCAN", "place": "the second atomic layer of NiSi₀.₅Ge₀.₅", "sort": "in place of Ni", "height_over_the_boundary_A": 1.3, "neighbours": "3 Si at 2.36 to 2.60 Å, 3 Ge at 2.44 to 2.67 Å and 2 Ni at 2.79 to 2.96 Å", "replaces_atom": 96}, "barriers_eV": {"r2SCAN": {"clean": {"for electrons": 0.54, "for holes": 0.06}, "doped": {"for electrons": 0.51, "for holes": 0.09}}, "HSE06": {"clean": {"for electrons": 0.73, "for holes": 0.19}, "doped": {"for electrons": 0.71, "for holes": 0.21}}}, "at_a_lower_density_in_r2SCAN": {"dopant_density_in_1e14_per_cm2": 0.81, "segregation_energy_eV": {"from the interior of NiSi₀.₅Ge₀.₅": -0.37}, "electron_barrier_shift_eV": -0.01, "neighbours_at_the_interface": "3 Si at 2.36 to 2.57 Å, 3 Ge at 2.44 to 2.67 Å and 1 Ni at 2.78 Å"}, "over_all_sorts_of_site_in_r2SCAN": {"lowest_sort": {"at the interface": "in place of Ni", "inside Si₀.₅Ge₀.₅": "in place of Ge", "inside NiSi₀.₅Ge₀.₅": "in place of Ni"}, "segregation_energy_eV": {"from the interior of Si₀.₅Ge₀.₅": -1.71, "from the interior of NiSi₀.₅Ge₀.₅": -0.37}, "electron_barrier_shift_eV": -0.03}, "sites": [{"relaxed_in": "r2SCAN", "place": "the interior of Si₀.₅Ge₀.₅", "sort": "in place of Si", "height_over_the_boundary_A": -15.7, "neighbours": "2 Si at 2.33 Å and 2 Ge at 2.42 Å", "replaces_atom": 44, "counts_as_the_interface": false, "energy_eV": {"r2SCAN": 1.76}, "raises_the_upper_ends_levels_against_the_lowers_by_eV": {"r2SCAN": 0.2}}, {"relaxed_in": "r2SCAN", "place": "the interior of Si₀.₅Ge₀.₅", "sort": "in place of Ge", "height_over_the_boundary_A": -15.7, "neighbours": "2 Si at 2.33 Å and 2 Ge at 2.43 Å", "replaces_atom": 46, "counts_as_the_interface": false, "energy_eV": {"r2SCAN": 1.71}, "raises_the_upper_ends_levels_against_the_lowers_by_eV": {"r2SCAN": 0.19}}, {"relaxed_in": "r2SCAN", "place": "the second atomic layer of NiSi₀.₅Ge₀.₅", "sort": "in place of Ni", "height_over_the_boundary_A": 1.3, "neighbours": "3 Si at 2.36 to 2.60 Å, 3 Ge at 2.44 to 2.67 Å and 2 Ni at 2.79 to 2.96 Å", "replaces_atom": 96, "counts_as_the_interface": true, "energy_eV": {"r2SCAN": 0.0, "HSE06": 0.0}, "electron_barrier_shift_eV": {"r2SCAN": -0.03, "HSE06": -0.02}}, {"relaxed_in": "r2SCAN", "place": "the second atomic layer of NiSi₀.₅Ge₀.₅", "sort": "in place of Ni", "height_over_the_boundary_A": 1.7, "neighbours": "4 Si at 2.39 to 2.52 Å, 2 Ge at 2.45 to 2.51 Å and 3 Ni at 2.68 to 2.96 Å", "replaces_atom": 99, "counts_as_the_interface": true, "energy_eV": {"r2SCAN": 0.59}, "electron_barrier_shift_eV": {"r2SCAN": 0.0}}, {"relaxed_in": "r2SCAN", "place": "the third atomic layer of NiSi₀.₅Ge₀.₅", "sort": "in place of Ni", "height_over_the_boundary_A": 3.3, "neighbours": "3 Si at 2.36 to 2.45 Å, 3 Ge at 2.43 to 2.58 Å and 3 Ni at 2.80 to 2.92 Å", "replaces_atom": 98, "counts_as_the_interface": true, "energy_eV": {"r2SCAN": 0.4}, "electron_barrier_shift_eV": {"r2SCAN": -0.01}}, {"relaxed_in": "r2SCAN", "place": "the third atomic layer of NiSi₀.₅Ge₀.₅", "sort": "in place of Ni", "height_over_the_boundary_A": 3.4, "neighbours": "3 Si at 2.40 to 2.50 Å, 3 Ge at 2.45 to 2.62 Å and 4 Ni at 2.62 to 2.87 Å", "replaces_atom": 97, "counts_as_the_interface": true, "energy_eV": {"r2SCAN": 0.58}, "electron_barrier_shift_eV": {"r2SCAN": -0.02}}, {"relaxed_in": "r2SCAN", "place": "the interior of NiSi₀.₅Ge₀.₅", "sort": "in place of Ni", "height_over_the_boundary_A": 8.3, "neighbours": "3 Si at 2.37 to 2.51 Å, 3 Ge at 2.47 to 2.60 Å and 4 Ni at 2.66 to 2.91 Å", "replaces_atom": 134, "counts_as_the_interface": false, "energy_eV": {"r2SCAN": 0.42}}, {"relaxed_in": "r2SCAN", "place": "the interior of NiSi₀.₅Ge₀.₅", "sort": "in place of Ni", "height_over_the_boundary_A": 9.9, "neighbours": "3 Si at 2.39 to 2.45 Å, 3 Ge at 2.44 to 2.58 Å and 4 Ni at 2.79 to 2.95 Å", "replaces_atom": 133, "counts_as_the_interface": false, "energy_eV": {"r2SCAN": 0.37, "HSE06": 0.38}}], "change_in_an_electrons_potential_energy": {"about": "In r²SCAN, with the dopant on that lowest site: the median over the other atoms in slices of 4 Å, against the deep atoms of Si₀.₅Ge₀.₅.", "height_over_the_boundary_A": [-29, -25, -22, -19, -14, -10, -6, -2, 2, 6, 10, 14, 16], "eV": [0.0, 0.0, 0.0, 0.0, 0.0, 0.0, -0.01, -0.01, 0.02, 0.02, 0.03, 0.03, 0.03]}, "structures": {"about": "Cartesian positions in Å, both relaxed in r²SCAN. The doped one has the lowest site at the interface, and began from PET-MAD's relaxed structure. Atoms count from 1.", "cell": [[5.5488, 5.5488, 0.0], [-5.5488, 5.5488, 0.0], [0.0, 0.0, 60.2938]], "boundary_z": 37.36, "held_atoms": [1, 2, 3, 5, 17, 18, 19, 21, 33, 34, 35, 36, 37, 38, 39, 40, 147, 148, 149, 150, 151, 152, 153, 154, 171, 172, 173, 174, 175, 176, 177, 178], "clean": ["Si -1.590 3.885 7.855", "Ge 1.138 6.714 7.809", "Si -0.009 8.303 9.163", "Si -1.347 6.919 10.535", "Ge -2.717 5.565 9.111", "Ge -4.166 4.169 10.511", "Si -0.037 11.057 11.913", "Si -1.368 9.674 13.301", "Ge -2.756 8.297 11.906", "Ge 1.344 1.359 13.294", "Si -0.036 2.744 14.689", "Si 4.181 6.907 16.076", "Ge 2.797 5.523 14.682", "Ge 1.349 4.136 16.073", "Si -0.036 5.521 17.464", "Ge -2.752 2.748 17.463", "Si -1.590 9.435 7.854", "Ge 1.139 1.164 7.810", "Si -0.009 2.753 9.164", "Si -1.348 1.370 10.536", "Ge 2.831 5.565 9.110", "Ge 1.383 4.169 10.510", "Si -0.037 5.508 11.912", "Si -1.368 4.126 13.301", "Ge 2.793 8.297 11.907", "Ge 1.344 6.908 13.294", "Si -0.036 8.292 14.689", "Si -1.368 6.907 16.076", "Ge -2.752 5.523 14.682", "Ge 1.349 9.684 16.073", "Si 5.512 5.521 17.464", "Ge -2.752 8.297 17.463", "H -2.657 2.882 7.624", "H -1.137 4.275 6.495", "H 0.102 5.608 7.579", "H 1.543 7.179 6.412", "H -2.655 8.431 7.624", "H -1.137 9.824 6.493", "H -5.445 5.607 7.578", "H 1.546 1.631 6.413", "Si -1.367 4.136 18.853", "Ge 1.347 6.911 18.852", "Si -0.037 8.299 20.242", "Si -1.368 6.912 21.629", "Ge -2.753 5.524 20.241", "Ge 1.348 9.687 21.631", "Si 5.511 5.527 23.019", "Si -1.368 9.689 24.408", "Ge -2.752 8.299 23.020", "Ge 1.347 1.365 24.409", "Si -0.036 2.755 25.797", "Si -1.370 1.367 27.179", "Ge 2.793 5.524 25.797", "Ge 1.348 4.139 27.194", "Si -0.043 5.535 28.571", "Ge -2.749 2.747 28.579", "Si -1.367 9.684 18.853", "Ge 1.347 1.362 18.852", "Si -0.037 2.750 20.242", "Si -1.368 1.363 21.629", "Ge 2.796 5.524 20.241", "Ge 1.348 4.138 21.631", "Si -0.038 5.527 23.019", "Si -1.368 4.140 24.408", "Ge -2.752 2.750 23.020", "Ge 1.347 6.914 24.409", "Si -0.036 8.304 25.797", "Si -1.370 6.916 27.179", "Ge -2.756 5.525 25.797", "Ge 1.348 9.688 27.194", "Si 5.505 5.535 28.571", "Ge -2.749 8.296 28.579", "Si -1.367 4.146 29.961", "Ge 1.342 6.914 29.967", "Si -0.027 8.324 31.353", "Si -1.376 6.922 32.689", "Ge -2.772 5.510 31.353", "Ge 1.355 9.680 32.797", "Si 5.473 5.579 34.106", "Si -1.346 9.719 35.506", "Ge -2.712 8.254 34.162", "Ge 1.330 1.344 35.553", "Ge 2.514 5.207 36.939", "Si -1.367 9.695 29.961", "Ge 1.342 1.365 29.967", "Si -0.027 2.775 31.354", "Si -1.376 1.373 32.690", "Ge 2.777 5.510 31.353", "Ge 1.355 4.131 32.797", "Si -0.076 5.579 34.106", "Si -1.345 4.170 35.506", "Ge -2.712 2.705 34.162", "Ge 1.329 6.893 35.553", "Si 0.126 8.510 36.950", "Ge -3.035 5.207 36.939", "Ni 1.538 3.788 38.689", "Ni -1.284 6.700 40.695", "Ni 1.530 6.017 40.665", "Ni -1.062 8.659 39.070", "Si -2.990 7.413 39.230", "Ge 3.211 4.427 40.534", "Si 0.555 8.156 40.624", "Ge -0.123 5.308 39.091", "Ni 1.555 3.832 42.319", "Ni -1.299 6.717 43.904", "Ni 1.560 6.010 43.958", "Ni -1.167 8.699 42.245", "Si -2.988 7.287 42.316", "Ge 3.292 4.428 43.939", "Si 0.515 8.112 43.940", "Ge -0.180 5.383 42.304", "Ni 1.538 9.337 38.689", "Ni 4.265 6.700 40.695", "Ni -4.019 6.016 40.665", "Ni -1.062 3.110 39.070", "Si 2.559 7.413 39.230", "Ge -2.337 4.427 40.534", "Si 0.555 2.607 40.624", "Ge -0.123 10.857 39.092", "Ni 1.555 9.380 42.319", "Ni 4.250 6.717 43.904", "Ni -3.989 6.010 43.958", "Ni -1.167 3.150 42.245", "Si 2.561 7.287 42.317", "Ge -2.257 4.428 43.939", "Si 0.515 2.564 43.940", "Ge 5.369 5.383 42.304", "Si 0.126 2.961 36.950", "Si -1.284 6.764 37.699", "Si 4.265 6.764 37.699", "Ni 1.523 3.834 45.580", "Ni -1.302 6.710 47.252", "Ni 1.559 6.010 47.202", "Ni -1.153 8.676 45.592", "Si -2.967 7.288 45.583", "Ge 3.282 4.439 47.228", "Si 0.526 8.109 47.226", "Ge -0.205 5.415 45.582", "Ni 1.542 3.829 48.861", "Ni -1.299 6.710 50.478", "Ni 1.558 6.006 50.496", "Ni -1.157 8.685 48.873", "Si -2.993 7.278 48.860", "Ge 3.280 4.440 50.534", "Si 0.532 8.105 50.523", "Ge -0.179 5.393 48.862", "Ni 1.543 3.827 52.151", "Ni -1.289 6.707 53.794", "Ni 1.575 6.005 53.794", "Ni -1.142 8.674 52.151", "Si -2.969 7.275 52.151", "Ge 3.293 4.431 53.794", "Si 0.537 8.106 53.794", "Ge -0.176 5.402 52.151", "Ni 1.523 9.382 45.580", "Ni 4.247 6.710 47.252", "Ni -3.990 6.010 47.202", "Ni -1.153 3.127 45.592", "Si 2.582 7.288 45.583", "Ge -2.267 4.439 47.228", "Si 0.526 2.560 47.226", "Ge 5.344 5.415 45.582", "Ni 1.542 9.377 48.861", "Ni 4.250 6.710 50.478", "Ni -3.991 6.006 50.496", "Ni -1.157 3.136 48.873", "Si 2.555 7.278 48.860", "Ge -2.269 4.440 50.534", "Si 0.532 2.556 50.523", "Ge 5.370 5.393 48.862", "Ni 1.543 9.376 52.151", "Ni 4.260 6.707 53.794", "Ni -3.974 6.005 53.794", "Ni -1.142 3.126 52.151", "Si 2.580 7.275 52.151", "Ge -2.255 4.431 53.794", "Si 0.537 2.557 53.794", "Ge 5.373 5.402 52.151"], "doped": ["Si -1.590 3.885 7.762", "Ge 1.138 6.714 7.716", "Si -0.009 8.303 9.070", "Si -1.347 6.919 10.442", "Ge -2.717 5.565 9.018", "Ge -4.166 4.169 10.417", "Si -0.037 11.057 11.819", "Si -1.367 9.674 13.208", "Ge -2.755 8.297 11.813", "Ge 1.344 1.358 13.200", "Si -0.036 2.743 14.596", "Si 4.181 6.906 15.983", "Ge 2.798 5.522 14.589", "Ge 1.350 4.135 15.979", "Si -0.035 5.520 17.370", "Ge -2.751 2.748 17.370", "Si -1.590 9.435 7.760", "Ge 1.139 1.164 7.717", "Si -0.009 2.753 9.071", "Si -1.347 1.369 10.442", "Ge 2.831 5.565 9.017", "Ge 1.383 4.169 10.417", "Si -0.036 5.508 11.819", "Si -1.368 4.125 13.207", "Ge 2.793 8.296 11.813", "Ge 1.345 6.907 13.201", "Si -0.036 8.292 14.596", "Si -1.368 6.906 15.983", "Ge -2.751 5.522 14.589", "Ge 1.350 9.684 15.980", "Si 5.514 5.521 17.371", "Ge -2.751 8.297 17.370", "H -2.657 2.882 7.531", "H -1.137 4.275 6.402", "H 0.102 5.608 7.486", "H 1.543 7.179 6.319", "H -2.655 8.431 7.530", "H -1.137 9.824 6.400", "H -5.445 5.607 7.485", "H 1.546 1.631 6.320", "Si -1.366 4.134 18.759", "Ge 1.349 6.910 18.758", "Si -0.035 8.298 20.148", "Si -1.366 6.911 21.536", "Ge -2.751 5.523 20.147", "Ge 1.350 9.686 21.537", "Si 5.514 5.526 22.925", "Si -1.365 9.688 24.314", "Ge -2.750 8.299 22.927", "Ge 1.349 1.364 24.315", "Si -0.033 2.754 25.704", "Si -1.367 1.367 27.087", "Ge 2.798 5.525 25.703", "Ge 1.353 4.139 27.097", "Si -0.038 5.534 28.474", "Ge -2.745 2.747 28.486", "Si -1.366 9.683 18.760", "Ge 1.349 1.361 18.759", "Si -0.035 2.749 20.149", "Si -1.367 1.363 21.536", "Ge 2.798 5.523 20.148", "Ge 1.350 4.137 21.539", "Si -0.036 5.526 22.927", "Si -1.366 4.140 24.316", "Ge -2.750 2.751 22.927", "Ge 1.349 6.914 24.316", "Si -0.033 8.305 25.705", "Si -1.368 6.917 27.087", "Ge -2.754 5.525 25.705", "Ge 1.350 9.689 27.103", "Si 5.508 5.537 28.483", "Ge -2.746 8.299 28.487", "Si -1.359 4.146 29.865", "Ge 1.345 6.913 29.871", "Si -0.022 8.320 31.258", "Si -1.370 6.920 32.601", "Ge -2.760 5.514 31.253", "Ge 1.367 9.680 32.685", "Si 5.490 5.570 33.995", "Si -1.320 9.711 35.395", "Ge -2.708 8.253 34.070", "Ge 1.329 1.336 35.446", "Ge 2.589 5.268 36.788", "Si -1.366 9.696 29.873", "Ge 1.346 1.370 29.876", "Si -0.023 2.779 31.265", "Si -1.373 1.377 32.602", "Ge 2.777 5.514 31.266", "Ge 1.355 4.136 32.714", "Si -0.075 5.584 34.033", "Si -1.360 4.180 35.435", "Ge -2.713 2.718 34.070", "Ge 1.324 6.922 35.467", "Si 0.120 8.526 36.889", "Ge -3.063 5.210 36.870", "Pt 1.597 3.762 38.570", "Ni -1.283 6.707 40.735", "Ni 1.526 6.032 40.635", "Ni -1.108 8.639 39.025", "Si -2.950 7.267 39.178", "Ge 3.245 4.452 40.556", "Si 0.528 8.170 40.593", "Ge -0.179 5.365 39.070", "Ni 1.560 3.831 42.311", "Ni -1.300 6.719 43.885", "Ni 1.563 6.010 43.966", "Ni -1.170 8.705 42.248", "Si -3.002 7.288 42.304", "Ge 3.289 4.427 43.942", "Si 0.519 8.117 43.932", "Ge -0.162 5.377 42.305", "Ni 1.491 9.351 38.636", "Ni 4.255 6.705 40.692", "Ni -4.029 5.992 40.648", "Ni -1.070 3.122 39.069", "Si 2.550 7.461 39.225", "Ge -2.338 4.418 40.525", "Si 0.559 2.580 40.634", "Ge -0.159 10.861 39.077", "Ni 1.551 9.379 42.297", "Ni 4.250 6.718 43.895", "Ni -3.990 6.012 43.957", "Ni -1.170 3.151 42.238", "Si 2.550 7.284 42.310", "Ge -2.264 4.426 43.930", "Si 0.515 2.568 43.940", "Ge 5.368 5.384 42.303", "Si 0.091 2.911 36.830", "Si -1.273 6.754 37.568", "Si 4.242 6.787 37.690", "Ni 1.520 3.834 45.587", "Ni -1.302 6.711 47.250", "Ni 1.558 6.012 47.195", "Ni -1.152 8.675 45.586", "Si -2.965 7.287 45.579", "Ge 3.283 4.439 47.225", "Si 0.524 8.110 47.225", "Ge -0.211 5.418 45.573", "Ni 1.542 3.830 48.854", "Ni -1.298 6.711 50.478", "Ni 1.559 6.006 50.496", "Ni -1.158 8.686 48.873", "Si -2.993 7.278 48.859", "Ge 3.279 4.440 50.533", "Si 0.533 8.106 50.522", "Ge -0.178 5.396 48.861", "Ni 1.543 3.827 52.151", "Ni -1.289 6.707 53.794", "Ni 1.575 6.005 53.794", "Ni -1.142 8.674 52.151", "Si -2.969 7.275 52.151", "Ge 3.293 4.431 53.794", "Si 0.537 8.106 53.794", "Ge -0.176 5.402 52.151", "Ni 1.523 9.385 45.583", "Ni 4.247 6.711 47.253", "Ni -3.988 6.011 47.200", "Ni -1.155 3.127 45.587", "Si 2.583 7.292 45.583", "Ge -2.266 4.439 47.226", "Si 0.523 2.559 47.225", "Ge 5.343 5.418 45.580", "Ni 1.542 9.378 48.859", "Ni 4.251 6.710 50.477", "Ni -3.991 6.007 50.496", "Ni -1.160 3.138 48.875", "Si 2.553 7.277 48.858", "Ge -2.269 4.441 50.534", "Si 0.533 2.559 50.520", "Ge 5.371 5.393 48.861", "Ni 1.543 9.376 52.151", "Ni 4.260 6.707 53.794", "Ni -3.974 6.005 53.794", "Ni -1.142 3.126 52.151", "Si 2.580 7.275 52.151", "Ge -2.255 4.431 53.794", "Si 0.537 2.557 53.794", "Ge 5.373 5.402 52.151"]}, "run_times": ["r²SCAN relaxation in our DFT code, 17 runs (178 to 179 atoms): 365 to 704 s each on 16 vCPUs (AMD EPYC).", "search of the dopant's sites with the learned potential PET-MAD (178 atoms): 674 s on 16 vCPUs (Intel Xeon).", "r²SCAN single point in our DFT code, 18 runs (2 to 178 atoms): 5 to 666 s each on 16 vCPUs (AMD EPYC).", "r²SCAN single point in our DFT code, 5 runs (178 to 356 atoms): 447 to 1,570 s each on 32 vCPUs (AMD EPYC).", "HSE06 single point in our DFT code, 3 runs (178 atoms): 575 to 748 s each on 60 vCPUs (Intel Xeon).", "HSE06 single point in our DFT code, 3 runs (178 atoms): 235 to 303 s each on 32 vCPUs (AMD EPYC).", "r²SCAN relaxation in our DFT code, 6 runs (356 atoms): 300 to 727 s each on 32 vCPUs (AMD EPYC).", "r²SCAN band edges of a bulk crystal in our DFT code, 2 runs (4 atoms): 8 to 9 s each on 16 vCPUs (AMD EPYC).", "HSE06 band edges of a bulk crystal in our DFT code (4 atoms): 20 s on 16 vCPUs (AMD EPYC)."]}